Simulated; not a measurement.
{"formula": "BaSb2Te4", "space_group": "Fdd2", "property": "orbital make-up of the electronic states", "method": {"name": "r²SCAN+rVV10, with Löwdin's projections of the states", "program": "our DFT code", "known_error": "In our tests on 61 crystals, our DFT code and VASP agreed within 0.05 eV on a centre and 1 point on a share nine times in ten, but another choice of orbitals often changes a share by 10 to 60% of itself, and typically moves a centre by 0.1 eV, or by 0.3 for an early metal's d and 0.7 for a metal's p."}, "notes": ["Our DFT code projects the states on free atoms' orbitals, made orthogonal by Löwdin's method, and our own script averages over energy, so counts and shares are approximate.", "A shell's centre is the mean energy of the middle 80% of its filled states, over all its element's atoms, and its marks are the means around their 10% and 90% points. Its count includes its share of the bonds, so a formally empty shell has one too.", "Energies are from the valence-band top, and states are counted down to −17 eV. A shell may have gaps between its marks, so its centre is a mean and needn't be a level. Weight in a distant band can pull a mark far out, and the centre too.", "The shares of the highest filled and the lowest empty state are means over any states that are degenerate with them. Those within 0.3 eV can differ, since a flatter band nearby can outweigh that state.", "The rest of the states lies in shells that aren't named, such as most elements' outer s, or in no orbital, as between the atoms. Most metals' empty p shells aren't projected on, so their neighbours' counts and shares take in part of that weight.", "The empty d shell of Ba is projected on for the shares, and not for the counts.", "The d shell of Ba is wide enough to take in part of the neighbours' states, so its weight in the filled states can be too high.", "These states are calculated without spin–orbit coupling, which would split Ba 5p, Sb 5p and Te 5p.", "The remaining notes are on the crystal's structure and ground state.", "Without spin–orbit coupling, a narrow gap in r²SCAN+rVV10 of a compound of Sb, Te, Hg or Tl can be too wide as well as too narrow.", "With spin–orbit coupling a gap in r²SCAN+rVV10 is usually too narrow, so it needn't be nearer the real one than the gap without."], "structure": {"cell": {"a": 15.112, "b": 13.908, "c": 9.704}, "sites": [["Ba", "8a", 0, 0, 0], ["Sb", "16b", 0.088, 0.1237, 0.5917], ["Te", "16b", 0.0489, 0.1354, 0.3038], ["Te", "16b", 0.0998, 0.426, 0.169]], "relaxed_in": "r²SCAN+rVV10", "starting_structure": "a calculated one from the Alexandria database"}, "values": {"filled_shells": {"Ba 5p": {"electrons_per_atom": 6.0, "centre_eV": -13.22, "lower_mark_eV": -13.3, "upper_mark_eV": -12.5}, "Sb 5s": {"electrons_per_atom": 1.9, "centre_eV": -8.62, "lower_mark_eV": -11.9, "upper_mark_eV": -2.2}, "Sb 5p": {"electrons_per_atom": 2.7, "centre_eV": null, "lower_mark_eV": null, "upper_mark_eV": -1.4}, "Te 5s": {"electrons_per_atom": 1.9, "centre_eV": -10.52, "lower_mark_eV": -12.2, "upper_mark_eV": -7.3}, "Te 5p": {"electrons_per_atom": 4.6, "centre_eV": -1.94, "lower_mark_eV": -4.7, "upper_mark_eV": -0.5}}, "shares_within_0.3_eV_of_the_valence_band_top_percent": {"Te 5p": 81, "Sb 5s": 7, "Sb 5p": 6, "Ba 5d": 4, "the rest": 2}, "shares_within_0.3_eV_of_the_conduction_band_bottom_percent": {"Sb 5p": 48, "Te 5p": 29, "Ba 5d": 9, "Te 5s": 6, "Sb 5s": 2, "the rest": 6}, "shares_of_the_highest_filled_state_percent": {"Te 5p": 81, "Sb 5p": 8, "Sb 5s": 7, "Ba 5d": 1, "the rest": 3}, "shares_of_the_lowest_empty_state_percent": {"Sb 5p": 49, "Te 5p": 25, "Ba 5d": 11, "Te 5s": 7, "Sb 5s": 2, "the rest": 6}}, "ground_state": {"method": "r²SCAN+rVV10", "program": "our DFT code", "energy_above_hull_meV_per_atom": 93, "magnetic_order": "none"}, "notes_on_the_results": {"notes": ["Part of Sb 5p lies far down, among the s bands, which pull its lower mark down to −8.5 eV, and can pull its centre too, which comes out at −3.40 eV, so neither is given as a value.", "The highest energy at which Ba 5p holds most of the states is −13.13 eV, and the next band begins 0.45 eV above that."]}, "run_times": {"this_property": ["Our DFT code, r²SCAN+rVV10 single point with density of states, 2 runs (14 atoms, 4×4×4 k-mesh, 8×8×8 k-mesh for the density of states): 83 s to 1.8 min each on 16 vCPUs (AMD EPYC).", "Of these, the runs added for the analysis of the shells (methods run: r²SCAN+rVV10) used 29 vCPU-minutes.", "Of these, the runs added for the analysis of the band edges (methods run: r²SCAN+rVV10) used 22 vCPU-minutes.", "A calculation may also rest on runs that weren't added for it."]}}